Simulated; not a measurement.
{"formula": "Hf3Ge2", "space_group": "P4/mbm", "property": "relaxed structure and ground state", "method": {"name": "r²SCAN+D3", "program": "dft", "in_general": "The crystal is relaxed with density functional theory in a plane-wave PAW code, using r²SCAN+D3, with spin. That is r²SCAN, a meta-GGA functional, with the D3(BJ) correction for dispersion forces. DFT starts from a learned potential's guess (PET-MAD or PET-OMat) where that lies near the starting structure, and from the starting structure too where the guess goes far. A few collinear magnetic orders are tried wherever a moment survives, and the relaxation keeps the starting symmetry unless such an order lowers it. All this is at 0 K, for perfectly ordered crystals, without zero-point energy, spin–orbit coupling or a Hubbard U. D3 adds an attraction between pairs of atoms, whose strength goes by their elements and their numbers of neighbours. It is used with Becke–Johnson damping and without its three-body term. D4 has one, but its pair terms differ too, since they depend on charges and have other fitted numbers. In the binding between layers, chains or molecules, that difference outweighed the triples in about half of 38 crystals that we compared. For some elements the pairs' strength can change abruptly with the number of neighbours, which put steps of up to 75 meV per atom in the energies of their measured crystals as we scaled the cells. Such steps turned up with Cr, Mn, Fe, Co, Ni, Ge, Mo, Tc, Ru, Pd, In, Sn, W, Re, Tl and Pb, though seldom with some of them."}, "notes": ["The dispersion term of r²SCAN+D3 can change abruptly with an atom's number of neighbours. As we scaled measured crystals' cells, this put steps of up to 5 meV per atom in the energies of some with Ge. We didn't check this crystal or its elements' references for such a step. One could make its cell and energy wrong."], "structure": {"cell": {"a": 7.087, "c": 3.683}, "sites": [["Hf", "2a", 0, 0, 0], ["Hf", "4h", 0.1701, 0.6701, 0.5], ["Ge", "4g", 0.3695, 0.8695, 0]], "relaxed_in": "r²SCAN+D3", "starting_structure": "a calculated one from the Materials Project", "before_relaxation": {"space_group": "P4/mbm", "cell": {"a": 7.1, "c": 3.701}, "sites": [["Hf", "2a", 0, 0, 0], ["Hf", "4h", 0.17, 0.67, 0.5], ["Ge", "4g", 0.3695, 0.8695, 0]]}}, "values": {"volume_Å3_per_atom": 18.5, "density_g_per_cm3": 12.22, "formation_energy_eV_per_atom": -0.795, "band_gap_eV": 0.0, "magnetic_order": "none"}, "notes_on_the_results": {"notes": ["Relaxed Hf₃Ge₂: space group P4/mbm, 10 atoms in the primitive cell, 18.50 Å³ per atom, 12.22 g/cm³", "Neighbours: Hf1 has 4 Ge at 2.78 Å and 10 Hf (8 at 3.21 and 2 at 3.68 Å). Hf2 has 6 Ge (2 at 2.72 and 4 at 2.83 Å) and 5 Hf (4 at 3.21 and 1 at 3.41 Å). Ge has 1 Ge at 2.62 Å and 8 Hf (2 at 2.72, 2 at 2.78 and 4 at 2.83 Å).", "Formation energy: −0.795 eV per atom, from hcp Hf (space group P6_3/mmc) and Ge (space group Fd-3m).", "Magnetism: no moments. No lower state came from starting with parallel or opposed spins. The first, coarse run had moments, which died in the relaxation.", "Band gap (r²SCAN+D3): none, so it is a metal. The density of states at the Fermi level, averaged over about 0.1 eV, is 0.61 per eV per atom."]}, "run_times": {"this_calculation": ["r²SCAN+D3 single point, 8 runs (10 atoms): from 7 s (192 k-points, light settings) to 22 s (180 k-points, spin-polarised, light settings) on 4 vCPUs (AMD EPYC), summing to 1.8 min.", "r²SCAN+D3 single point, 4 runs (spin-polarised, light settings): from 13 s (10 atoms, 180 k-points) to 21 s (20 atoms, 96 k-points) on 16 vCPUs, summing to 70 s.", "r²SCAN+D3 relaxation, 2 runs (10 atoms, 192 k-points, spin-polarised, 5 steps): 17 to 31 s each on 16 vCPUs.", "r²SCAN+D3 single point with band energies (10 atoms, 224 k-points, bands at 138 k-points): 13 s on 16 vCPUs (AMD EPYC).", "s-dftd3, D3 dispersion energies at several volumes (10 atoms): 1 s on 4 vCPUs (Intel Xeon).", "Together these used 42 vCPU-minutes."]}}